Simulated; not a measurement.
{"formula": "Sr3Au2Si4", "space_group": "C2/m", "property": "relaxed structure and formation energy", "method": {"name": "r²SCAN", "program": "our DFT code", "known_error": "On alloys and other crystals with few anions or none in our tests, it missed measured formation enthalpies by 0.05 eV per atom and volumes by 1.5% on average. Its competing phases and elements may have used any of our builds. Put on one zero, their energies agreed within 0.13 meV per atom in nine of ten, but about one magnetic run in fifty ended in another state."}, "notes": ["A learned potential took the relaxation's first steps, and DFT finished it. No distortion of lower symmetry was looked for, except any that an order of spins or orbitals brings, so the crystal may be unstable against one.", "The values with spin–orbit coupling rest on a further run, with no atom moved. All the others leave it out. In our tests on six compounds, our DFT code and VASP differed by 0.01 eV per atom on average in the coupling's effect on the formation energy.", "The hull is built from a list of measured and predicted phases of these elements, in the same method. Most of those were relaxed by a learned potential and then loosely by DFT, which in a few left the potential's cell as it was.", "In our tests the cohesive energies of 22 transition metals missed by 0.4 eV per atom on average, and a compound carries its elements' errors in proportion.", "The states at the Fermi level are averaged over about 0.1 eV.", "A label such as Sr1 counts that element's sites, in the structure's order.", "The formation energy is relative to fcc Sr (ferromagnetic in r²SCAN, unlike the real metal; the moments lower that metal by about 8 meV per Sr atom), fcc Au and diamond Si.", "Our list of phases has no other structure of this formula, so none was compared."], "values": {"formation_energy_eV_per_atom": -0.676, "energy_above_hull_meV_per_atom": 27, "cohesive_energy_eV_per_atom": 4.11, "band_gap_eV": 0.0, "states_at_fermi_level_per_eV_per_atom": 0.39, "unenhanced_sommerfeld_coefficient_mJ_per_K2_per_mol_of_atoms": 0.92, "density_g_per_cm3": 5.91, "volume_Å3_per_atom": 24.0, "magnetic_order": "none", "formation_energy_with_spin_orbit_eV_per_atom": -0.694, "band_gap_with_spin_orbit_eV": 0.0, "states_at_fermi_level_with_spin_orbit_per_eV_per_atom": 0.4, "dimensions_of_bonding": 3, "is_polar": false, "nearest_neighbours_Å": {"Si–Si": 2.34, "Au–Si": 2.45, "Sr–Si": 3.34}, "neighbours": {"Sr1": "8 Si (4 at 3.36, 2 at 3.41 and 2 at 3.42 Å) and 4 Au at 3.36 Å", "Sr2": "8 Si at 3.34 to 3.45 Å and 4 Au at 3.38 Å", "Au": "3 Si at 2.45 Å and 6 Sr (2 at 3.36 and 4 at 3.38 Å)", "Si1": "1 Si at 2.34 Å, 2 Au at 2.45 Å and 6 Sr at 3.34 to 3.45 Å", "Si2": "1 Au at 2.45 Å, 2 Si at 2.46 Å and 6 Sr (2 at 3.35, 2 at 3.36 and 2 at 3.41 Å)"}, "lowest_mixture_of_other_formulas": [{"formula": "Sr2AuSi3", "space_group": "Fmmm", "share_of_atoms": 0.889, "formation_energy_eV_per_atom": -0.692, "structure_is_from": "OQMD"}, {"formula": "SrAu2", "space_group": "Imma", "share_of_atoms": 0.111, "formation_energy_eV_per_atom": -0.793, "structure_is_from": "the Materials Project"}], "energy_above_that_mixture_meV_per_atom": 27}, "structure": {"cell": {"a": 11.906, "b": 4.183, "c": 8.726, "beta": 96.27}, "sites": [["Sr", "2a", 0, 0, 0], ["Sr", "4i", 0.3332, 0, 0.3333], ["Au", "4i", 0.3902, 0, 0.7213], ["Si", "4i", 0.0519, 0, 0.3935], ["Si", "4i", 0.2786, 0, 0.9415]], "relaxed_in": "r²SCAN", "before_relaxation": {"source": "a calculated one from the Alexandria database", "space_group": "C2/m", "cell": {"a": 11.89, "b": 4.246, "c": 8.731, "beta": 96.4}, "sites": [["Sr", "2a", 0, 0, 0], ["Sr", "4i", 0.3333, 0, 0.3316], ["Au", "4i", 0.3899, 0, 0.7207], ["Si", "4i", 0.0518, 0, 0.3931], ["Si", "4i", 0.2771, 0, 0.9432]]}}, "notes_on_the_results": {"notes": ["The relaxed crystal is itself among the listed phases, one from Alexandria.", "No moments survive from a start with parallel spins."]}, "run_times": {"relaxation_and_ground_state": ["The learned potential PET-MAD, first guess at the structure, which DFT may not use (9 atoms): 15 s on 4 vCPUs (AMD EPYC).", "Our DFT code, r²SCAN single point, 2 runs (9 atoms): 6 s (162 k-points, light settings) and 20 s (48 k-points, spin-polarised) on 4 vCPUs (AMD EPYC).", "Our DFT code, r²SCAN single point, 2 runs (9 atoms): 7 s (162 k-points, spin-polarised, light settings) and 11 s (432 k-points) on 16 vCPUs (AMD EPYC).", "Our DFT code, r²SCAN relaxation, 2 runs (9 atoms, 4 steps): 11 s (200 k-points) and 14 s (432 k-points) on 16 vCPUs (AMD EPYC).", "Our DFT code, r²SCAN single point with band energies (9 atoms, 240 k-points, bands at 282 k-points): 9 s on 16 vCPUs (AMD EPYC).", "Our DFT code, r²SCAN single point with density of states (9 atoms, 108 k-points, 864-point k-mesh for the density of states): 9 s on 16 vCPUs (AMD EPYC).", "Our DFT code, r²SCAN+SOC single point with density of states (9 atoms, 108 k-points, 864-point k-mesh for the density of states): 34 s on 16 vCPUs (AMD EPYC).", "Together these used 28 vCPU-minutes."]}}